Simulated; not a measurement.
{"formula": "SrCa3Co", "space_group": "P2_1/m", "property": "electric field gradients and quadrupole couplings", "method": {"name": "r²SCAN", "program": "dft", "known_error": "In our tests on 74 crystals, none a known magnet or with a U, 83 quadrupole couplings lay typically 10% from the measured ones, but small ones can be far off, and in four salts with nearly degenerate d orbitals Fe's Mössbauer splittings were mostly 1.6 to 3 times too large."}, "notes": ["The gradients are for atoms at rest. Vzz is the tensor's principal value of largest size. A coupling is the size of eQVzz/h, for the isotope's tabulated quadrupole moment Q (Stone, IAEA, INDC(NDS)-0833, 2021). A site's number counts its element's sites in the structure's order.", "The gradients are those of the magnetic state, whose order, uneven filling of the orbitals or slight distortion can give a site a gradient or an asymmetry that the structure's symmetry forbids. Where it makes a site's atoms differ, the largest is given. An NQR line leaves out the hyperfine field of that order, which would split it.", "The remaining notes are on the crystal's structure and ground state.", "r²SCAN puts the magnetic metals Cr, Fe and Co too low in energy beside many of their compounds, so one that has been made can seem unstable, most of all where that element is among its competing phases.", "r²SCAN can give a metal moments that are too large, or that the real one lacks, and can choose the wrong order."], "caution": "Some of these results are doubtful; see the notes after them.", "structure": {"cell": {"a": 10.043, "b": 4.088, "c": 10.139, "beta": 112.2}, "sites": [["Sr", "2e", 0.139, 0.25, 0.4112], ["Ca", "2e", 0.2362, 0.25, 0.8277], ["Ca", "2e", 0.5006, 0.25, 0.2644], ["Ca", "2e", 0.8316, 0.25, 0.9103], ["Co", "2e", 0.5415, 0.25, 0.9837]], "relaxed_in": "r²SCAN", "starting_structure": "a calculated one from the Alexandria database"}, "values": {"sites": {"Sr": {"Vzz_1e21_V_per_m2": 1.68, "asymmetry": 0.52, "isotope": "87Sr", "quadrupole_coupling_size_MHz": 12.4, "highest_NQR_line_MHz": 2.02}, "Ca1": {"Vzz_1e21_V_per_m2": -2.24, "asymmetry": 0.8, "isotope": "43Ca", "quadrupole_coupling_size_MHz": 2.21, "highest_NQR_line_MHz": 0.441}, "Ca2": {"Vzz_1e21_V_per_m2": 1.1, "asymmetry": 0.92, "isotope": "43Ca", "quadrupole_coupling_size_MHz": 1.08, "highest_NQR_line_MHz": 0.21}, "Ca3": {"Vzz_1e21_V_per_m2": -0.99, "asymmetry": 0.92, "isotope": "43Ca", "quadrupole_coupling_size_MHz": 0.976, "highest_NQR_line_MHz": 0.19}, "Co": {"Vzz_1e21_V_per_m2": -2.64, "asymmetry": 0.7, "Vzz_axis": "along b", "isotope": "59Co", "quadrupole_coupling_size_MHz": 26.8, "highest_NQR_line_MHz": 5.45}}}, "ground_state": {"method": "r²SCAN", "program": "dft", "energy_above_hull_meV_per_atom": 103, "magnetic_order": "antiferromagnetic"}, "notes_on_the_results": {"notes": ["By Löwdin's projections, Co's d orbitals hold 7.81 electrons, and dxy + dx²−y² − (dxz + dyz)/2 − dz² is 0.00, with z along the axis of Vzz. These counts move charge from anions to cations, so they compare only between sites with like neighbours, and to about 0.03 electron. A positive imbalance makes Vzz more positive, but uneven p orbitals, which aren't counted, often outweigh it.", "At Sr, Ca1, Ca2 and Ca3, a coarser mesh of k-points may change the gradient by up to a quarter, or by 0.04 × 10²¹ V/m² where it is small.", "Where the asymmetry is near 1, Vzz's sign and axis say little."]}, "run_times": {"this_property": ["r²SCAN single point with electric field gradients, with its SCF unconverged, 4 runs (20 atoms, spin-polarised): from 5.9 min (120 k-points) to 20 min (270 k-points) on 16 vCPUs (AMD EPYC), summing to 48 min.", "r²SCAN single point with electric field gradients, 2 runs (20 atoms, spin-polarised): 29 min (120 k-points) and 50 min (270 k-points) on 32 vCPUs (Intel Xeon).", "r²SCAN single point, with its SCF unconverged (20 atoms, 120 k-points, spin-polarised): 10 min on 16 vCPUs (Intel Xeon).", "r²SCAN single point (20 atoms, 120 k-points, spin-polarised): 12 min on 32 vCPUs (AMD EPYC).", "Together these used 64 vCPU-hours."]}}